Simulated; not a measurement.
{"formula": "ScOBr", "space_group": "Pmmn", "property": "effective masses", "method": {"name": "r²SCAN+rVV10 without spin–orbit coupling or phonons, as the bare bands' conductivity masses, averaged over each edge's carriers at 300 K", "program": "The DFT code and BoltzTraP2 26.3.1", "known_error": "In our tests against HSE06 with spin–orbit coupling, r²SCAN's mean masses were 8% off for the electrons of 12 semiconductors and 13% off for the holes of nine, which were mostly too light."}, "notes": ["The layers lie in the ab plane.", "A carrier's mass is the harmonic mean over directions.", "The distance to the next band is the least at one k-point, among the states within 0.1 eV of the edge.", "Values are capped at 50 mₑ. A heavier mass is only rough, and the interpolation's noise can make it far too light.", "Coordinates of k are in the reciprocal axes of the conventional cell.", "The remaining notes are on the crystal's structure and ground state.", "The gap in r²SCAN+rVV10 is typically 20 to 30% too narrow, by our tests."], "caution": "The crystal's structure or ground state is in some doubt; see the notes after the results.", "structure": {"origin_choice": 2, "cell": {"a": 3.547, "b": 3.936, "c": 8.656}, "sites": [["Sc", "2a", 0.25, 0.25, 0.1066], ["O", "2b", 0.25, 0.75, 0.0319], ["Br", "2b", 0.25, 0.75, 0.6654]], "relaxed_in": "r²SCAN+rVV10", "starting_structure": "a measured one from the Crystallography Open Database"}, "values": {"electron_mass_mₑ": 1.8, "electron_masses_by_direction_mₑ": {"along b": 0.8, "along a": 2.2, "along c": "over 50"}, "electron_mass_within_layers_mₑ": 1.2, "electron_density_of_states_mass_mₑ": 3.4, "effective_density_of_conduction_states_at_300_K_per_cm3": 1.6e+20, "conduction_bottom_at": "Γ", "distance_to_the_next_conduction_band_eV": 0.28, "hole_mass_mₑ": 1.7, "hole_masses_by_direction_mₑ": {"along b": 0.7, "along a": 2.9, "along c": "over 50"}, "hole_mass_within_layers_mₑ": 1.1, "hole_density_of_states_mass_mₑ": 5.1, "effective_density_of_valence_states_at_300_K_per_cm3": 2.9e+20, "valence_top_at": "near k = (0.41, 0, 0)", "distance_to_the_next_valence_band_eV": 0.0}, "ground_state": {"method": "r²SCAN+rVV10", "program": "dft", "energy_above_hull_meV_per_atom": 0, "magnetic_order": "none"}, "notes_on_the_results": {"notes": ["Electrons, whose edge lies at Γ: 0.80 mₑ along b, 2.24 along a and 2300 along c, with a harmonic mean of 1.76. Within the layers the mass runs from 0.80 mₑ along b to 2.24 along a, with a harmonic mean of 1.18. Their density-of-states mass, with all bands and valleys, is 3.44 mₑ. At the edge's own wavevector, the next band lies 0.35 eV higher. Among the states within 0.1 eV of the edge, that vertical distance falls to about 0.28 eV.", "Holes, whose edge lies at a point near k = (0.41, 0, 0): 0.70 mₑ along b, 2.86 along a and 73 along c, with a harmonic mean of 1.68. Within the layers the mass runs from 0.70 mₑ along b to 2.86 along a, with a harmonic mean of 1.13. Their density-of-states mass, with all bands and valleys, is 5.11 mₑ. At the edge's own wavevector, the next band lies 0.12 eV lower. Among the states within 0.1 eV of the edge, that vertical distance falls to zero.", "The remaining notes are on the crystal's structure and ground state.", "Learned potentials relaxed some other structures of this formula and put them higher, and DFT didn't calculate them, so one may still be lower."]}, "run_times": {"this_property": ["r²SCAN+rVV10 single point with band energies, 3 runs (6 atoms, 80 k-points): from 6 s (bands at 55 k-points) to 8 s (bands at 90 k-points) on 4 vCPUs (AMD EPYC), summing to 20 s.", "r²SCAN+rVV10 single point with band energies, 4 runs (6 atoms, 80 k-points): from 6 s (bands at 285 k-points) to 7 s (bands at 320 k-points) on 16 vCPUs (AMD EPYC), summing to 25 s.", "BoltzTraP2, band interpolation and Boltzmann transport (6 atoms, 5 bands, 638 irreducible k-points): 31 s on 4 vCPUs (AMD EPYC).", "Together these used 10 vCPU-minutes."]}}